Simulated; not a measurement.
{"formula": "FeRh2Se4", "space_group": "C2/m", "property": "surface energy and work function", "of": {"face": "(0 0 1)", "termination": "half a plane of Rh, with half a plane of Se at 1.08 Å, half a plane of Se at 1.53 Å, half a plane of Rh at 2.62 Å and Se at 3.89 Å beneath it as cut"}, "method": {"name": "r²SCAN on a slab", "program": "dft"}, "notes": ["The cut isn't flat, but goes round some atoms.", "The cut breaks 12.5 Rh–Se (2.55 to 2.57 Å), 4.2 Fe–Rh (2.84 Å) and 4.2 Fe–Se (2.56 Å) bonds per nm², for the two new faces together.", "The slab is bare and stoichiometric. A learned potential (PET-OMat) chose its cut and starting positions, from which r²SCAN relaxed it, with its middle held.", "The remaining notes are on the crystal's structure and ground state.", "A non-collinear magnetic order, of which none was calculated, may be lower.", "r²SCAN's large moments can open a gap in a chalcogenide or pnictide of Fe, Co or Ni that is really a metal, as FeSe is, though a real gap may also be over twice as wide.", "r²SCAN can choose the wrong magnetic order, or give one to a crystal that really has none."], "caution": "Some of these results are doubtful; see the notes after them.", "values": {"surface_energy_J_per_m2": null, "work_function_eV": null}, "structure": {"cell": {"a": 12.927, "b": 3.718, "c": 6.471, "beta": 120.75}, "sites": [["Fe", "2a", 0, 0, 0], ["Rh", "4i", 0.2559, 0, 0.2649], ["Se", "4i", 0.1328, 0, 0.4598], ["Se", "4i", 0.3676, 0, 0.0354]], "relaxed_in": "r²SCAN", "starting_structure": "a calculated one from the Materials Project", "slab": {"atoms": 28, "thickness_A": 11.1, "surface_cell": {"a": 3.72, "b": 12.93, "gamma": 90.0}}}, "ground_state": {"method": "r²SCAN", "program": "dft", "energy_above_hull_meV_per_atom": 41, "magnetic_order": "antiferromagnetic"}, "notes_on_the_results": {"notes": ["More than 3.5 Å below the face, neighbouring atoms move 0.5 Å against each other as the slab relaxes, so it may no longer be a piece of this crystal. So its figures are unreliable, and none is given as a value."], "on_the_method": {"known_error": "None applies, since it gives no value."}}, "run_times": {"this_property": ["The learned potential PET-OMat, first guess at the structure, which DFT may not use (14 atoms): 12 s on 4 vCPUs (AMD EPYC).", "The learned potential PET-OMat, screening and relaxations of candidate slabs, 3 runs (at most 96 atoms): from 39 s (1 face) to 6.9 min (16 faces) on 16 vCPUs (AMD EPYC), summing to 9.3 min.", "r²SCAN relaxation in a fixed cell, 3 runs (28 atoms, spin-polarised, cell with vacuum): from 72 s (25 k-points, 5 steps) to 4.3 min (30 k-points, 16 steps) on 16 vCPUs (AMD EPYC), summing to 6.8 min.", "r²SCAN single point, 6 runs (spin-polarised): from 60 s (14 atoms, 900 k-points) to 1.9 min (28 atoms, 384 k-points) on 16 vCPUs (AMD EPYC), summing to 8.6 min.", "r²SCAN single point with band energies (28 atoms, 64 k-points, bands at 13 k-points, spin-polarised, cell with vacuum): 1.8 min on 16 vCPUs (AMD EPYC).", "Together these used 7.1 vCPU-hours.", "These runs were for 3 cuts of its faces together."]}}